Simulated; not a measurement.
{"formula": "MgNi3C", "space_group": "Pm-3m", "property": "relaxed structure and ground state", "method": {"name": "B3LYP", "program": "dft", "in_general": "The crystal is relaxed with density functional theory in a plane-wave PAW code, using B3LYP, a hybrid functional that was fitted to molecules, with a fifth of exact exchange, with spin. DFT starts from a learned potential's guess (PET-MAD or PET-OMat) where that lies near the starting structure, and from the starting structure too where the guess goes far. A few collinear magnetic orders are tried wherever a moment survives, and the relaxation keeps the starting symmetry unless such an order lowers it. All this is at 0 K, for perfectly ordered crystals, without zero-point energy, spin–orbit coupling, a Hubbard U or long-range dispersion forces. Here r²SCAN relaxes each crystal first and searches its magnetic orders. B3LYP then relaxes it again on a coarser k-mesh, and its energy is corrected to the usual mesh by the change that r²SCAN shows between the two. In HSE06, where we tested it, that leaves an error of about 2 meV per atom in an insulator, and up to 20 in a metal. Where both functionals give a crystal no moments and a gap of over 0.15 eV, and r²SCAN shows that the coarser mesh displaces its structure, that is corrected in the same way.", "caveats": ["Elemental Ni's magnetic order and energy are in doubt, since its d orbitals have several states. In our tests in HSE06, a ferromagnet of lower symmetry lay 0.05 eV per atom below the cubic one that was compared."]}, "notes": ["B3LYP began from r²SCAN's result, and ran on a coarser k-mesh. Its energy is corrected to the usual mesh by the change that r²SCAN shows between the two, which in a metal leaves it uncertain by 5 to 20 meV per atom.", "Elemental Ni's magnetic order and energy are in doubt, since its d orbitals have several states. In our tests in HSE06, a ferromagnet of lower symmetry lay 0.05 eV per atom below the cubic one that was compared."], "values": {"volume_Å3_per_atom": 11.14, "density_g_per_cm3": 6.33, "formation_energy_eV_per_atom": -0.14, "band_gap_eV": 0.0, "magnetic_order": "ferromagnetic", "net_spin_moment_μB_per_formula_unit": 0.33, "largest_atomic_spin_moment_μB": 0.1}, "structure": {"cell": {"a": 3.819}, "sites": [["Mg", "1a", 0, 0, 0], ["Ni", "3c", 0, 0.5, 0.5], ["C", "1b", 0.5, 0.5, 0.5]], "relaxed_in": "B3LYP", "starting_structure": "a calculated one from the Materials Project", "before_relaxation": {"space_group": "Pm-3m", "cell": {"a": 3.784}, "sites": [["Mg", "1a", 0, 0, 0], ["Ni", "3c", 0, 0.5, 0.5], ["C", "1b", 0.5, 0.5, 0.5]]}}, "notes_on_the_results": {"notes": ["Relaxed MgNi₃C: space group Pm-3m, 5 atoms in the primitive cell, 11.14 Å³ per atom, 6.33 g/cm³", "Neighbours: Mg has 12 Ni at 2.70 Å [cuboctahedron]. Ni has 2 C at 1.91 Å (180° apart), 4 Mg at 2.70 Å and 8 Ni at 2.70 Å. C has 6 Ni at 1.91 Å [CNi₆ octahedron]. The shortest Mg–Mg distance is 3.82 Å.", "Formation energy: −0.140 eV per atom, from hcp Mg (space group P6_3/mmc), ferromagnetic fcc Ni (space group Fm-3m) and graphite (space group P6_3/mmc).", "Magnetism: ferromagnetic, with a net moment of 0.33 μB per formula unit (μ₀M = 0.069 T). The moments within atomic spheres, whose radii are about 0.4 of each atom's shortest bond and so grow with it, are Ni 0.10, C 0.04 μB. This order is the lowest that a search in r²SCAN found from seven collinear starts. In r²SCAN itself, the best order with opposed spins lies 1.3 meV per Ni above parallel spins.", "r²SCAN had relaxed the crystal to 10.83 Å³ per atom.", "Band gap (B3LYP): none, so it is a metal."]}, "run_times": {"this_calculation": ["r²SCAN single point, 16 runs: from 3 s (5 atoms, 256 k-points) to 38 s (10 atoms, 432 k-points, spin-polarised, light settings) on 4 vCPUs, summing to 3.0 min.", "r²SCAN relaxation (5 atoms, 686 k-points, spin-polarised, 5 steps): 7 s on 4 vCPUs (AMD EPYC).", "B3LYP single point, 2 runs (5 atoms, 256 k-points): 14 s and 71 s (spin-polarised) on 16 vCPUs.", "B3LYP relaxation, 2 runs (5 atoms, 256 k-points, 5 steps): 38 s and 7.3 min (spin-polarised) on 16 vCPUs.", "Together these used 2.7 vCPU-hours."]}}